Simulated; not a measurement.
{"formula": "V6GaAl", "space_group": "Pm-3", "property": "plasma frequency and Fermi velocity", "method": {"name": "r²SCAN", "program": "The DFT code and BoltzTraP2 26.3.1", "known_error": "In our tests on 28 metals, its plasma frequencies missed the measured ones by 13% in the median and were mostly too high, most of all in the magnets Fe and FeSn, at 1.7 and 2.6 times the measured."}, "notes": ["BoltzTraP2 interpolated the bands from 2300 irreducible k-points. The sums over the Fermi surface are at 300 K, without spin–orbit coupling, averaged over magnetic domains. The plasma frequency is Drude's, unscreened. All electrons are taken to have one mean free path λ, which isn't calculated. Correlations that make electrons heavier are left out.", "These are the figures of the magnetic order that is given, and can change much with that order.", "The remaining notes are on the crystal's structure and ground state.", "r²SCAN can give a metal moments that are too large, or that the real one lacks, and can choose the wrong order."], "caution": "The crystal's structure or ground state is in some doubt; see the notes after the results.", "structure": {"cell": {"a": 4.827}, "sites": [["V", "6f", 0.2502, 0, 0.5], ["Ga", "1a", 0, 0, 0], ["Al", "1b", 0.5, 0.5, 0.5]], "relaxed_in": "r²SCAN", "starting_structure": "a calculated one from the Materials Project"}, "values": {"plasma_frequency_eV": 2.5, "rms_fermi_velocity_1e5_m_per_s": 1.92, "resistivity_times_mean_free_path_1e-16_ohm_m2": 16.7}, "ground_state": {"method": "r²SCAN", "program": "dft", "energy_above_hull_meV_per_atom": 62, "magnetic_order": "antiferromagnetic"}, "notes_on_the_results": {"notes": ["On their own k-mesh, these sums have 0.91 states per eV and atom at the Fermi level.", "The remaining notes are on the crystal's structure and ground state.", "In its magnetic order, a distortion strains the crystal by up to 0.9% and shifts atoms by up to 0.06 Å, which is averaged out in the structure that is given."]}, "run_times": {"this_property": ["r²SCAN single point with band energies, 9 runs (8 atoms, 864 k-points, spin-polarised): from 25 s (bands at 120 k-points) to 51 s (bands at 767 k-points) on 16 vCPUs (AMD EPYC), summing to 6.1 min.", "BoltzTraP2, band interpolation and Boltzmann transport, 4 runs (8 atoms, 14 bands): from 6 s (120 irreducible k-points) to 27 s (2,300 irreducible k-points) on 4 vCPUs (Intel Xeon), summing to 48 s.", "Together these used 1.7 vCPU-hours."]}}